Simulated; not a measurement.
{"formula": "Ba2AlNbS6", "space_group": "R-3m", "property": "band gap", "method": {"name": "HSE06, without phonons or spin–orbit coupling, but for the values that name the coupling", "program": "dft", "known_error": "In our tests on 27 semiconductors to which it gave under 1 eV, HSE06 missed the measured gap by 0.2 eV on average."}, "values": {"band_gap_eV": 0.83, "gap_type": "direct", "valence_top_at": "Γ", "conduction_bottom_at": "Γ", "least_direct_gap_eV": 0.83, "band_gap_with_spin_orbit_eV": 0.82}, "structure": {"cell": {"a": 6.845, "c": 34.126}, "sites": [["Ba", "6c", 0, 0, 0.1239], ["Ba", "6c", 0, 0, 0.2922], ["Al", "3a", 0, 0, 0], ["Al", "3b", 0, 0, 0.5], ["Nb", "6c", 0, 0, 0.414], ["S", "18h", 0.1638, 0.8362, 0.0405], ["S", "18h", 0.1635, 0.8365, 0.4583]], "relaxed_in": "r²SCAN", "starting_structure": "a calculated one from the Alexandria database"}, "ground_state": {"method": "r²SCAN", "program": "dft", "energy_above_hull_meV_per_atom": 87, "band_gap_eV": 0.38, "magnetic_order": "none"}, "notes_on_the_results": {"notes": ["The gap with spin–orbit coupling is HSE06's, less the 0.01 eV that the coupling takes from the gap in r²SCAN on this structure."]}, "run_times": {"this_property": ["HSE06 single point, 2 runs (20 atoms, 32 k-points): 23 to 25 s each on 16 vCPUs (AMD EPYC).", "r²SCAN+SOC single point with band energies (20 atoms, 32 k-points, with a search for the band edges over many further k-points): 17 s on 16 vCPUs (AMD EPYC).", "Together these used 17 vCPU-minutes.", "Of these, the runs added for a study of the band edges with spin–orbit coupling (methods run: r²SCAN+SOC) used 4.5 vCPU-minutes.", "A calculation may also rest on runs that weren't added for it."]}}